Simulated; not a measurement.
{"formula": "CrO(AsO4)", "space_group": "P2_1/c", "property": "a calculation that gave no result", "of": {"calculation": "magnetocrystalline anisotropy", "settings": {"functional": "r2SCAN", "self-consistent": false}}, "method": {"name": "magnetocrystalline anisotropy, for the crystal as relaxed in r²SCAN+U+rVV10 (U = 1 eV on Cr)", "program": "dft"}, "notes": ["The remaining notes are on the crystal's structure and ground state.", "In our tests on oxides, the gap in r²SCAN with a U missed measured ones by 0.5 eV on average, and was about as often too wide as too narrow.", "r²SCAN+U+rVV10 can choose the wrong magnetic order, or give one to a crystal that really has none."], "caution": "The crystal's structure or ground state is in some doubt; see the notes after the results.", "structure": {"cell": {"a": 6.236, "b": 7.985, "c": 8.81, "beta": 134.7}, "sites": [["Cr", "4e", 0.1161, 0.1703, 0.1595], ["As", "4e", 0.3853, 0.748, 0.8426], ["O", "4e", 0.0945, 0.1385, 0.6342], ["O", "4e", 0.1151, 0.6128, 0.6407], ["O", "4e", 0.242, 0.6261, 0.4066], ["O", "4e", 0.3212, 0.1355, 0.4426], ["O", "4e", 0.4847, 0.1333, 0.2363]], "relaxed_in": "r²SCAN+U+rVV10 (U = 1 eV on Cr)", "starting_structure": "a guess, made by putting other elements into another crystal's structure, and relaxing or resizing it with learned potentials"}, "ground_state": {"method": "r²SCAN+U+rVV10", "program": "dft", "energy_above_hull_meV_per_atom": 55, "magnetic_order": "ferromagnetic"}, "notes_on_the_results": {"notes": ["The anisotropy is not settled, since the spins' response to spin–orbit coupling comes out unstable. An unstable response may be the method's fault, or the calculated collinear order may be no minimum.", "The remaining notes are on the crystal's structure and ground state.", "The crystal's strongest bonds, judged by their lengths, formed layers before its relaxation, and now form a three-dimensional network."]}, "run_times": {"this_calculation": ["r²SCAN single point with force-theorem magnetic anisotropy, stopped by an error, 3 runs (28 atoms, 36 k-points, spin-polarised): 46 to 63 s each on 16 vCPUs (AMD EPYC), summing to 2.7 min."]}}